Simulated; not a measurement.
{"reaction": "SeH(SMe) → Se + MeSH", "what": "Reductive elimination of H–SMe from hydrido(methanethiolato)selenium, in the gas", "ligands": {"SMe": "methanethiolato"}, "about": "Each species is calculated as one uncharged molecule in vacuum, in its lowest form found, whatever its form in a real solid, liquid or vapour. Molecules are chosen to fill series, and some have never been made.", "series": ["Reductive elimination of H–SMe from MH(SMe), in the gas", "Reductive elimination of H–X from SeHX, in the gas"], "method": {"program": "The DFT code, in Gaussian basis sets, with all electrons and scalar relativity (X2C).", "structures": "Shapes, conformers and spins were searched with the learned potential OrbMol-v2. The lowest few of each spin were then relaxed in PBE0-D3(BJ), which also gave the harmonic vibrations. That used x2c-TZVPPall on C and H, and the energies' basis on other atoms.", "energies": "Single points on those structures, each with a search for lower electronic states, in x2c-TZVPPall (quadruple zeta from K on) with added diffuse functions, and with no counterpoise correction. Open shells are unrestricted, and so is a singlet where that lowers it. Each species has the spin that is lowest in ωB97M-V, which is the main method. ωB97M(2) is a double hybrid.", "CCSD(T)": "On restricted Hartree–Fock orbitals, in x2c-TZVPPall, plus MP2's change on going to x2c-QZVPPall with added diffuse functions. Hf to Hg instead have cc-pwCVTZ-PP and cc-pwCVQZ-PP, with core potentials. The valence is correlated, with any shells just under it, and the rest is frozen. It isn't extrapolated to a complete basis.", "thermal_terms": "An ideal gas at 1 bar, of rigid rotors with PBE0-D3(BJ)'s unscaled harmonic vibrations. The entropy of modes under about 100 cm⁻¹ is damped by Grimme's formula. Only one conformer counts, so entropies and free energies of floppy molecules are rough. All the methods share these terms, and the spin–orbit shift.", "charges_and_bond_orders": "Intrinsic charges and spin populations come from the DFT code's own form of intrinsic atomic orbitals, and bond orders are Wiberg–Mayer indices in similar orbitals.", "spin_orbit_coupling": "Only degenerate radicals' first-order lowering is counted, from their PBE0 orbitals, or for a free atom from the DFT code's built-in PBE atom."}, "check_against_measurements": "This reaction counts as unchecked, as the check had too few cases like it. On 16 measured enthalpies of reductive elimination (of H2, CH4, SiH4 or a halogen, mostly from groups 13 and 14), ωB97M-V is off by a mean of 11 kJ/mol (3.7%), and passes the marks that were set beforehand.", "check_of_the_search": "Of 139 random reactions that were searched again, with 2.5 times the effort and other random starts, 0 of 263 species and 2 of 32 saddles came out over 4 kJ/mol lower. The largest fall in a barrier was 41 kJ/mol (13%). The reaction enthalpies moved by a mean of 0.1 kJ/mol (0.04%). That leaves out 1 whose repeat hadn't ended.", "products_less_reactants": {"enthalpy_at_298_K_kJ_per_mol": {"ωB97M-V": 177.6, "PBE0-D3(BJ)": 194.9, "r²SCAN-D4": 195.6, "ωB97M(2)": 185.3, "CCSD(T)": 178.0}, "agreement": "The 5 values agree on its sign. They span 18 kJ/mol, or 10% of ωB97M-V's.", "its_parts_kJ_per_mol": {"ωB97M-V electronic energy": 188.7, "spin–orbit shift": -12.1, "PBE0-D3(BJ) zero-point energy": -1.5, "heating to 298 K": 2.5}, "PBE0-D3(BJ)_entropy_at_298_K_J_per_mol_K": 116, "ωB97M-V_Gibbs_energy_at_1_bar_kJ_per_mol": {"298 K": 143, "500 K": 119, "700 K": 96}, "D3(BJ)_dispersion's_part_of_PBE0's_value_kJ_per_mol": 6.6}, "barrier": {"path": "One step, in the reactant's spin, in which a hydrogen moves from the centre to the ligand, which leaves. No other mechanism was searched, and one may be faster. No saddle in the product's spin was searched, nor the crossing to it, so the real rate may be higher or lower by powers of ten.", "search": "It's the lowest found in 24 tries with the learned potential OrbMol-v2, refined in PBE0-D3(BJ). It was followed downhill to both sides in PBE0-D3(BJ) too.", "check_against_measurements": "This reaction counts as unchecked, as the check had too few cases like it. A check on 9 measured activation energies (of β-hydride elimination from alkyls of B, Al and Ga, and of the decay of SiH4, Si2H6 and GeH4) missed its marks, as only 5 gave a saddle in PBE0. With ωB97M-V added for such saddles, 9 of the same cases give one, and ωB97M-V is off by a mean of 10 kJ/mol (6.3%), and most on Si2H6, whose saddle lies under its products. Its changes between like molecules are 83% off, and too few are clear for a verdict.", "notes": ["The saddle is a singlet, and leads to products of that spin or to their complex. Reaching the triplet product needs a change of spin, and a saddle in that spin may lie lower.", "In enthalpy the saddle lies below the separate products, so parting those takes more than this barrier."], "from_the_separate_reactants_to_the_saddle_without_tunnelling": {"enthalpy_at_298_K_kJ_per_mol": {"ωB97M-V": 145.6, "PBE0-D3(BJ)": 135.9, "r²SCAN-D4": 131.2, "ωB97M(2)": 144.1, "CCSD(T)": 141.0}, "agreement": "The 5 values agree on its sign. They span 14 kJ/mol, or 10% of ωB97M-V's.", "its_parts_kJ_per_mol": {"ωB97M-V electronic energy": 151.4, "spin–orbit shift": 0.0, "PBE0-D3(BJ) zero-point energy": -4.9, "heating to 298 K": -0.9}, "PBE0-D3(BJ)_entropy_at_298_K_J_per_mol_K": -4, "ωB97M-V_Gibbs_energy_at_1_bar_kJ_per_mol": {"298 K": 147, "500 K": 148, "700 K": 150}, "D3(BJ)_dispersion's_part_of_PBE0's_value_kJ_per_mol": -0.3}, "saddle_in_PBE0-D3(BJ)": {"imaginary_wavenumber_cm⁻¹": 841, "breaking": [{"bond": "Se–H", "length_Å": 1.818, "order": 0.33}, {"bond": "Se–S", "length_Å": 2.281, "order": 1.01}], "forming": [{"bond": "S–H", "length_Å": 1.461, "order": 0.63}], "moving_hydrogen's_intrinsic_charge_e": 0.18, "centre's_intrinsic_charge_e": -0.41, "atoms_Å": "Se 0.000 0.000 0.000; H -1.595 -0.722 -0.493; C -0.677 -1.714 -2.613; S -1.328 -0.224 -1.840; H -0.586 -2.498 -1.865; H 0.304 -1.486 -3.026; H -1.366 -2.011 -3.405"}}, "rates": {"method": "Transition-state theory for this one path, with no tunnelling or recrossing. It's capped where the step or its reverse would outrun the collisions of hard spheres 5 Å across. No saddle in the product's spin was searched, nor the crossing to it, so the real rate may be higher or lower by powers of ten. It's the forward rate alone, in the high-pressure limit, so a small molecule at a reactor's pressure can be far slower, and a surface far faster. The rates aren't checked against measurements, and an error of 10 kJ/mol changes one 8-fold at 300 °C. The methods share their entropies, whose error can be tenfold too, and isn't in the spread.", "200 °C": {"log10_of_the_rate_per_s": {"ωB97M-V": -3.7, "PBE0-D3(BJ)": -5.6, "r²SCAN-D4": -5.7, "ωB97M(2)": -4.5, "CCSD(T)": -3.7}, "spread_across_methods_in_powers_of_ten": 2.0, "in_ωB97M-V": {"set_by": "the products' parting", "ΔH_kJ_per_mol": 177, "log10_of_the_prefactor_of_exp(−ΔH/RT)_per_s": 15.9}}, "300 °C": {"log10_of_the_rate_per_s": {"ωB97M-V": -0.5, "PBE0-D3(BJ)": -1.9, "r²SCAN-D4": -2.0, "ωB97M(2)": -1.0, "CCSD(T)": -0.4}, "spread_across_methods_in_powers_of_ten": 1.6, "in_ωB97M-V": {"set_by": "the saddle", "ΔH_kJ_per_mol": 144, "log10_of_the_prefactor_of_exp(−ΔH/RT)_per_s": 12.6}}, "400 °C": {"log10_of_the_rate_per_s": {"ωB97M-V": 1.5, "PBE0-D3(BJ)": 0.7, "r²SCAN-D4": 0.6, "ωB97M(2)": 1.4, "CCSD(T)": 1.9}, "spread_across_methods_in_powers_of_ten": 1.3, "in_ωB97M-V": {"set_by": "the saddle", "ΔH_kJ_per_mol": 143, "log10_of_the_prefactor_of_exp(−ΔH/RT)_per_s": 12.7}}}, "species": [{"species": "SeH(SMe)", "name": "hydrido(methanethiolato)selenium", "formula": "CH4SSe", "spin": "singlet", "starts_relaxed": {"by the learned potential": 32, "by DFT, until clearly higher": 3}, "in_PBE0-D3(BJ)": {"bonds_to_the_centre": [{"ligand": "H", "count": 1, "distances_Å": {"Se–H": 1.474}, "bond_order": 0.96, "relaxed_force_constant_N_per_m": 326, "ligand's_intrinsic_charge_e": 0.07}, {"ligand": "SMe", "count": 1, "distances_Å": {"Se–S": 2.18}, "bond_order": 1.02, "relaxed_force_constant_N_per_m": 236, "ligand's_intrinsic_charge_e": -0.03}], "angles_degrees": {"H–Se–S": [97]}, "centre's_charge_e": {"intrinsic": -0.04, "Bader": 0.19}, "dipole_moment_D": 1.59, "highest_filled_level_eV": -6.92, "orbital_gap_eV": 5.78, "zero_point_energy_kJ_per_mol": 122.6, "entropy_at_298_K_J_per_mol_K": 314, "strongest_harmonic_infrared_bands_[cm⁻¹,km/mol]": [[969, 10], [1449, 10], [1470, 10], [2366, 21], [3054, 15]], "atoms_Å": "Se 0.000 0.000 0.000; H -0.900 -0.800 0.851; C -0.295 -1.868 -2.489; S -1.031 -0.332 -1.892; H -0.551 -2.703 -1.841; H 0.786 -1.773 -2.577; H -0.723 -2.036 -3.480"}}, {"species": "Se", "name": "selenium atom", "formula": "Se", "spin": "triplet", "⟨S²⟩_in_ωB97M-V": 2.003, "spins_tried": ["singlet", "triplet"], "electronic_energies_of_other_low_spins_over_this_one_kJ_per_mol": {"broken-symmetry singlet (a mixture of spins, with ⟨S²⟩ = 1.01 in ωB97M-V)": {"ωB97M-V": 37.3, "PBE0-D3(BJ)": 37.9, "r²SCAN-D4": 34.9, "ωB97M(2)": 42.4}}, "in_PBE0-D3(BJ)": {"centre's_intrinsic_spin_population": 2.0, "dipole_moment_D": 0.0, "highest_filled_level_eV": -6.86, "orbital_gap_eV": 2.66, "zero_point_energy_kJ_per_mol": 0.0, "entropy_at_298_K_J_per_mol_K": 177, "atoms_Å": "Se 0.000 0.000 0.000"}}, {"species": "MeSH", "name": "methanethiol", "formula": "CH4S", "smiles": "CS", "spin": "singlet"}], "run_times": ["search over shapes, conformers and spins, with the learned potential OrbMol-v2, 2 runs (6 to 7 atoms): 16 to 26 s each on 4 vCPUs (AMD EPYC).", "PBE0-D3(BJ) relaxations and vibrations, in the DFT code, 3 runs (1 to 7 atoms): 22 to 117 s each on 4 vCPUs (AMD EPYC).", "single points in four functionals, with PBE0's charges and bond orders, in the DFT code, 5 runs (1 to 7 atoms): 11 to 81 s each on 4 vCPUs (AMD EPYC).", "CCSD(T) in a triple-zeta basis, and MP2 in a quadruple-zeta one, in the DFT code, 2 runs (7 atoms): 20 s each on 8 vCPUs (AMD EPYC).", "CCSD(T) in a triple-zeta basis, and MP2 in a quadruple-zeta one, in the DFT code, 2 runs (1 to 6 atoms): 7 to 13 s each on 4 vCPUs (AMD EPYC).", "search for the saddle point, with the learned potential OrbMol-v2 (7 atoms): 79 s on 4 vCPUs (AMD EPYC).", "PBE0-D3(BJ) saddle search and vibrations, in the DFT code (7 atoms): 130 s on 4 vCPUs (AMD EPYC)."]}